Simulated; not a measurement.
{"material": "amorphous Si₇₉Al₂₁ oxide", "family": "silicate glasses and oxynitrides", "design": {"base": "Si", "second": "Al", "second_percent": 21, "third": null, "third_percent": 0, "fourth": null, "fourth_percent": 0, "nitrogen": 0}, "nominal_atomic_percent": {"Al": 7.25, "O": 65.46, "Si": 27.29}, "method": "One cell of this glass, which learned potentials quenched from the melt and DFT then relaxed. One cell's values scatter about the glass's. Springs kept the hot anions from pairing. So fast a quench leaves more disorder than a real glass has, and the composition may really crystallise or unmix. VASP then calculated the cells in r²SCAN+rVV10 at one k-point, without spin. A cell counts as relaxed if no force is over 0.15 eV/Å. A learned potential proposes how the ions follow a strain or a field, and directions in which it slides are pinned. That can leave one cell's modulus a fifth too high. The moduli are Voigt's averages, an upper bound. Neighbours are counted within 1.32 times the cation's usual distance to its three nearest anions, and their means are over the cations. The mean bond length averages each kind of bond's median. The formation energy is from the elements' crystals and molecules, whose runs had their own cutoff and k-meshes, with no correction. The electrons' responses are plain r²SCAN's. The spectrum is of independent electrons on a finer mesh, with the empty bands raised by HSE06's shift. Tauc's line is fitted where α is 30,000 to 200,000 per cm, and no gap is given where it ends well below the cells' lowest transitions. The index is at 633 nm, from ε∞ in a finite field, with that spectrum's dispersion.", "check_against_measurements": {"summary": "Against measurements on dense films and bulk glasses of oxides and oxynitrides, this method's mean error, and its root-mean-square error in a change, were: density 1% low and 5% (45 cases); Young's modulus 18% low and 21% (29 cases); index 1% high and 3% (34 cases); dielectric constant κ 3% low and 37% (76 cases); Tauc gap 13% low and 23% (31 cases, and 1 with no value). Over amorphous materials of all sorts, they were 1% high and 2% for 50 bond lengths, and 1% high and 13% for 53 coordination numbers. No formation energy or thermal conductivity was compared.", "properties": {"density": {"bar": "met", "least_change_taken_as_resolved": "12%"}, "Young's modulus": {"bar": "missed, with an error in a change of 21% (23% among films), against a bar of 11% and 64% for predicting no change", "least_change_taken_as_resolved": "26%"}, "refractive index": {"bar": "missed, with an error in a change of 4.1% among films, against a bar of 3.5% and 19% for predicting no change", "least_change_taken_as_resolved": "7%"}, "dielectric constant κ": {"bar": "missed, with an error in a change of 37% (45% among films), against a bar of 15% and 90% for predicting no change", "least_change_taken_as_resolved": "45%"}, "Tauc gap": {"bar": "missed, with an error in a change of 23%, against a bar of 9% and 39% for predicting no change", "least_change_taken_as_resolved": "26%"}, "mean bond length": {"bar": "missed, with an error in a change of 2.7% among films, against a bar of 2% and 22% for predicting no change", "least_change_taken_as_resolved": "4%"}, "mean coordination number": {"bar": "missed, with an error in a change of 13% (15% among films), against a bar of 10% and 69% for predicting no change", "least_change_taken_as_resolved": "17%"}}}, "atoms_in_the_cell": {"Al": 8, "O": 66, "Si": 27}, "density_g_per_cm3": 2.281, "youngs_modulus_gpa": 66.261, "mean_coordination": 3.971, "mean_bond_length_angstrom": 1.647, "formation_energy_ev_per_atom": -2.983, "static_dielectric_constant": 4.196, "refractive_index": 1.481, "tauc_gap_ev": 6.584, "bulk_modulus_gpa": 43.056, "shear_modulus_gpa": 26.643, "electronic_dielectric_constant": 2.17, "hse06_gap_between_levels_at_gamma_ev": 6.087, "failures": [], "structure_from_the_learned_potential": {"cubic_cell_side_angstrom": 11.42, "positions_angstrom": {"Al": [[3.242, 10.832, 6.533], [5.067, 3.746, 8.529], [7.073, 7.594, 8.353], [9.853, 8.018, 4.742], [3.332, 4.959, 10.844], [7.84, 6.008, 5.49], [8.435, 3.536, 4.866], [10.065, 7.933, 7.804]], "O": [[5.778, 0.713, 4.992], [8.914, 7.364, 0.144], [1.115, 0.671, 2.871], [7.649, 6.174, 7.332], [0.609, 2.208, 7.689], [7.406, 9.661, 2.078], [10.56, 0.461, 11.019], [8.828, 3.773, 8.31], [7.229, 9.271, 4.661], [2.893, 9.816, 7.84], [8.615, 4.977, 10.49], [10.918, 2.832, 10.052], [0.092, 4.583, 2.328], [4.04, 1.685, 0.117], [2.748, 1.021, 6.745], [9.399, 3.408, 3.494], [4.928, 3.118, 4.377], [9.135, 4.757, 5.964], [5.801, 11.196, 0.555], [9.166, 8.716, 6.411], [9.65, 9.352, 3.623], [7.75, 11.065, 6.442], [4.37, 2.238, 8.915], [1.907, 9.581, 3.264], [6.897, 4.677, 4.831], [10.127, 2.65, 1.122], [9.115, 5.137, 1.599], [3.786, 7.813, 3.665], [3.601, 4.936, 9.007], [6.495, 3.864, 9.474], [2.169, 3.063, 2.626], [4.72, 4.244, 0.233], [8.573, 6.95, 4.351], [0.307, 8.378, 7.689], [2.079, 8.32, 5.609], [3.426, 8.729, 10.149], [5.351, 4.13, 6.88], [8.494, 2.277, 10.508], [5.532, 8.667, 0.428], [6.796, 5.976, 0.647], [3.604, 11.312, 9.804], [5.811, 7.491, 9.5], [1.994, 2.066, 9.97], [4.21, 6.565, 11.357], [1.164, 2.314, 5.042], [1.155, 4.424, 8.973], [5.228, 1.354, 2.453], [2.543, 3.713, 6.847], [0.771, 10.319, 1.016], [8.704, 8.197, 9.045], [7.77, 9.72, 10.949], [11.222, 7.203, 5.443], [3.282, 1.177, 4.118], [7.908, 2.116, 5.596], [2.424, 5.629, 3.01], [2.003, 4.757, 0.501], [6.625, 8.743, 7.172], [10.147, 6.189, 8.001], [8.102, 0.12, 3.831], [1.858, 6.264, 7.164], [10.407, 9.322, 10.692], [4.982, 5.833, 2.431], [3.289, 11.087, 1.602], [3.774, 10.109, 5.087], [4.384, 5.604, 4.923], [1.202, 10.346, 9.888]], "Si": [[3.524, 1.485, 10.017], [8.159, 9.94, 3.478], [2.728, 10.018, 9.411], [5.285, 5.578, 0.889], [7.407, 0.667, 5.209], [4.561, 0.607, 1.185], [1.887, 1.856, 3.655], [7.657, 9.463, 6.208], [0.044, 10.514, 11.012], [1.001, 7.524, 6.492], [6.628, 9.832, 0.687], [8.037, 3.649, 9.739], [3.844, 6.214, 3.514], [1.789, 10.773, 2.184], [5.33, 4.344, 5.314], [10.012, 1.994, 11.078], [4.835, 1.564, 3.996], [9.058, 5.149, 7.546], [4.763, 7.957, 10.619], [8.38, 5.86, 0.39], [2.277, 4.917, 7.912], [1.781, 2.278, 6.553], [0.813, 2.84, 9.179], [10.046, 3.924, 2.142], [8.95, 8.67, 10.633], [1.679, 4.517, 2.067], [2.903, 8.957, 4.387]]}}, "structure_relaxed_by_dft": {"cubic_cell_side_angstrom": 11.391, "positions_angstrom": {"Al": [[3.242, 10.811, 6.506], [5.061, 3.747, 8.515], [7.04, 7.555, 8.334], [9.833, 8.005, 4.715], [3.314, 4.942, 10.818], [7.833, 5.996, 5.467], [8.413, 3.519, 4.874], [10.042, 7.904, 7.78]], "O": [[5.748, 0.719, 5.015], [8.899, 7.349, 0.151], [1.102, 0.668, 2.848], [7.644, 6.15, 7.313], [0.58, 2.215, 7.665], [7.396, 9.66, 2.064], [10.535, 0.456, 10.994], [8.815, 3.745, 8.281], [7.201, 9.255, 4.642], [2.901, 9.791, 7.809], [8.62, 4.965, 10.456], [10.885, 2.836, 10.041], [0.087, 4.566, 2.344], [4.015, 1.694, 0.127], [2.722, 1.015, 6.73], [9.362, 3.381, 3.498], [4.906, 3.117, 4.365], [9.131, 4.749, 5.941], [5.789, 11.18, 0.532], [9.134, 8.678, 6.391], [9.632, 9.356, 3.62], [7.722, 11.023, 6.446], [4.361, 2.241, 8.893], [1.901, 9.557, 3.259], [6.887, 4.659, 4.826], [10.107, 2.634, 1.134], [9.081, 5.115, 1.604], [3.799, 7.802, 3.63], [3.596, 4.926, 8.985], [6.487, 3.875, 9.453], [2.173, 3.055, 2.614], [4.704, 4.22, 0.222], [8.558, 6.935, 4.32], [0.309, 8.366, 7.664], [2.097, 8.295, 5.587], [3.402, 8.706, 10.132], [5.336, 4.129, 6.869], [8.464, 2.263, 10.492], [5.515, 8.642, 0.443], [6.781, 5.957, 0.622], [3.602, 11.284, 9.786], [5.787, 7.461, 9.488], [1.982, 2.062, 9.941], [4.186, 6.542, 11.339], [1.139, 2.312, 5.021], [1.153, 4.423, 8.952], [5.226, 1.341, 2.459], [2.529, 3.706, 6.821], [0.78, 10.27, 0.998], [8.673, 8.155, 9.012], [7.742, 9.69, 10.899], [11.2, 7.193, 5.418], [3.262, 1.171, 4.113], [7.879, 2.118, 5.632], [2.418, 5.622, 3.006], [1.987, 4.744, 0.497], [6.589, 8.691, 7.144], [10.145, 6.164, 7.982], [8.066, 0.142, 3.842], [1.866, 6.262, 7.149], [10.384, 9.292, 10.644], [4.983, 5.799, 2.427], [3.288, 11.054, 1.6], [3.79, 10.09, 5.067], [4.372, 5.601, 4.918], [1.195, 10.335, 9.838]], "Si": [[3.514, 1.487, 9.994], [8.137, 9.938, 3.469], [2.723, 9.997, 9.381], [5.276, 5.55, 0.882], [7.377, 0.672, 5.23], [4.553, 0.611, 1.18], [1.871, 1.851, 3.638], [7.626, 9.424, 6.194], [0.047, 10.485, 10.972], [1.01, 7.513, 6.469], [6.611, 9.813, 0.676], [8.026, 3.635, 9.714], [3.844, 6.202, 3.501], [1.785, 10.74, 2.17], [5.317, 4.339, 5.304], [9.982, 1.985, 11.059], [4.815, 1.558, 3.997], [9.053, 5.126, 7.528], [4.738, 7.935, 10.607], [8.367, 5.842, 0.387], [2.276, 4.91, 7.889], [1.756, 2.275, 6.531], [0.8, 2.841, 9.156], [10.015, 3.906, 2.152], [8.926, 8.642, 10.591], [1.672, 4.509, 2.065], [2.916, 8.938, 4.365]]}}, "run_times": ["melt and quench on the learned potential PET-MAD-S 1.6, 6 runs (96 to 104 atoms): 3,146 to 3,720 s each on 4 vCPUs (Intel Xeon).", "r²SCAN+rVV10 relaxation in VASP, 6 runs (96 to 104 atoms): 225 to 421 s each on 16 vCPUs (AMD EPYC, Intel Xeon).", "r²SCAN response to a field in VASP, 4 runs (96 to 101 atoms): 660 to 1,147 s each on 16 vCPUs (AMD EPYC, Intel Xeon).", "r²SCAN response to a field in VASP (again, by damped steps, as the Born charges had missed their sum rule), 2 runs (96 to 101 atoms): 1,655 to 1,888 s each on 16 vCPUs (AMD EPYC, Intel Xeon).", "r²SCAN+rVV10 force constants in VASP, 4 runs (96 to 101 atoms): 421 to 666 s each on 16 vCPUs (AMD EPYC, Intel Xeon).", "r²SCAN+rVV10 elastic constants in VASP, 6 runs (96 to 104 atoms): 516 to 1,031 s each on 16 vCPUs (AMD EPYC, Intel Xeon).", "HSE06 levels in VASP, 4 runs (96 to 101 atoms): 112 to 126 s each on 16 vCPUs (AMD EPYC, Intel Xeon).", "r²SCAN optical spectrum in VASP, 4 runs (96 to 101 atoms): 396 to 727 s each on 16 vCPUs (AMD EPYC)."]}